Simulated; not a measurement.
{"formula": "SrMnOSe", "space_group": "P2_1/m", "property": "magnetocrystalline anisotropy and orbital moments", "method": {"name": "r²SCAN with spin–orbit coupling, in the projected form, by second variation", "program": "dft", "known_error": "On insulators with first-row d³ or high-spin d⁵ ions in our tests, it missed the measured anisotropy by up to 0.35 meV per magnetic atom. On eight of those in the DFT code, second variation missed by up to 0.13 meV, which was half of that crystal's measured value, and gave the wrong sign for one with a tiny anisotropy. r²SCAN has no unique form for spins that can tilt. On 60 random magnets with small cells, in the DFT code but with older PAW data and coarser k-meshes, the spin–orbit part in its multicollinear form, which we trust less, differed from the projected form's by a median of 21%, and had the other sign for 6. In the projected form, second variation came within 10% of self-consistent runs for 56 of the 58 of those that had both."}, "notes": ["These values belong to the calculated collinear order, which may well not be the real one, and another order would have others.", "In the calculated order, spins are opposed in all of the Mn–Mn pairs at 2.97 Å and in none at 4.14 Å. The real crystal's pattern can be another.", "An element's sites are numbered as they come in the structure.", "The remaining notes are on the crystal's structure and ground state.", "r²SCAN can choose the wrong magnetic order, or give one to a crystal that really has none."], "caution": "Some of these results are doubtful; see the notes after them.", "values": {"anisotropy_constant_MJ_per_m3": 0.19, "anisotropy_energy_meV_per_magnetic_atom": 0.11, "easy_axis": "[1 0 0.65]", "hard_axis": "[−0.26 0 1]", "direction_is_clear_of_the_known_error": false, "orbital_moments_μB": {"spins along [1 0 0.65]": {"Mn": 0.013}, "spins along b": {"Mn": 0.009}}}, "structure": {"cell": {"a": 6.951, "b": 4.144, "c": 7.058, "beta": 118.63}, "sites": [["Sr", "2e", 0.1257, 0.25, 0.3666], ["Mn", "2e", 0.5602, 0.25, 0.1704], ["O", "2e", 0.8167, 0.25, 0.4401], ["Se", "2e", 0.6797, 0.25, 0.8797]], "relaxed_in": "r²SCAN", "starting_structure": "a calculated one from the Open Quantum Materials Database"}, "ground_state": {"method": "r²SCAN", "program": "dft", "energy_above_hull_meV_per_atom": 70, "magnetic_order": "antiferromagnetic"}, "notes_on_the_results": {"notes": ["Spin–orbit coupling is added to the collinear state by second variation. In r²SCAN the spin moments within atomic spheres are Mn ±3.58, O ±0.12 μB. Without spin–orbit coupling, and on a rough k-mesh, the gap is about 2.1 eV.", "The easiest direction comes out as [1 0 0.65]. Spins along b cost 0.108 meV per magnetic atom more, and along [−0.26 0 1], the hardest, 0.203. The barrier between the first two is K = 0.194 MJ/m³. In our tests on insulators semilocal functionals have missed by as much as this K, so which direction is easiest is in some doubt.", "In meV per magnetic atom, the energy along b less that along [1 0 0.65] is made of +0.089 from spin–orbit coupling in second variation and +0.019 from the dipolar fields between the atoms (without a sample's shape). Half the change in each element's spin–orbit energy is Sr −0.001, Mn +0.056, O −0.015, Se +0.049. That splits what two elements cause together equally between them, and would add up to the first part if second order were exact.", "Orbital moments are means over a site's atoms, projected on orthogonalised (Löwdin) atomic orbitals, in second variation, and positive where parallel to the atom's spin.", "The dipolar part is summed over the spin density of the run without spin–orbit coupling. It leaves out each atom's field on itself, taking an atom to be all the points that lie nearest to it. With touching spheres as the atoms, it would be +0.003 meV per magnetic atom, in place of +0.019.", "In its projected form, r²SCAN sees the spin density only along the direction that is being tested, so a tilt of the spins away from that direction has no exchange field.", "The finest k-mesh has 240 points, with a smearing of 0.05 eV. The directions are compared by their free energies at that smearing. The PAW data and the cutoff, of 594 eV, are the defaults of the DFT code.", "The anisotropy is for 0 K, and includes the dipolar energy. We haven't tested the orbital moments against measurements. The anisotropy belongs to the distorted crystal, and can be quite different in space group P4/nmm, with which the relaxation began.", "The remaining notes are on the crystal's structure and ground state.", "The crystal's relaxation began in space group P4/nmm with 8 atoms in the primitive cell, and didn't keep that symmetry.", "The pattern of the opposed spins is in doubt, since the order that was lowest in rougher runs seems to lack a change of structure by which the ground state gained.", "Without a U, the gap in r²SCAN of a compound with moments on an open d shell can be several times too narrow."]}, "run_times": {"this_property": ["r²SCAN single point (16 atoms, 30 k-points, spin-polarised): 25 s on 4 vCPUs (Intel Xeon).", "NumPy and SciPy, dipolar sum over the spin density: 8 s on 4 vCPUs (Intel Xeon).", "r²SCAN single point with force-theorem magnetic anisotropy, continued from the converged state, 2 runs (16 atoms, 30 k-points, spin-polarised): 1.8 min and 6.0 min (240-point k-mesh for the non-self-consistent bands) on 4 vCPUs (Intel Xeon).", "Together these used 34 vCPU-minutes."]}}